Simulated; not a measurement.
{"formula": "Y9Mg5Ni4", "space_group": "P4/mmm", "property": "electric field gradients and quadrupole couplings", "method": {"name": "r²SCAN", "program": "dft", "known_error": "In our tests on 74 crystals, 83 quadrupole couplings of various elements lay typically 10% from the measured ones, and within 25% four times in five, though small ones can be far off."}, "caution": "Some of these results are doubtful; see the notes after them.", "values": {"sites": null}, "structure": {"cell": {"a": 10.934, "c": 3.652}, "sites": [["Y", "1a", 0, 0, 0], ["Y", "4k", 0.3221, 0.3221, 0.5], ["Y", "4m", 0.2756, 0, 0.5], ["Mg", "1c", 0.5, 0.5, 0], ["Mg", "4n", 0.1428, 0.5, 0], ["Ni", "4j", 0.1895, 0.1895, 0]], "relaxed_in": "r²SCAN", "starting_structure": "a guess, made by putting other elements into another crystal's structure, and relaxing or resizing it with learned potentials"}, "ground_state": {"method": "r²SCAN", "program": "dft", "energy_above_hull_meV_per_atom": 1, "magnetic_order": "none"}, "notes_on_the_results": {"notes": ["The gradients are for atoms at rest. Vzz is the tensor's principal value of largest size, in 10²¹ V/m², and η its asymmetry. C_Q is the size of eQVzz/h, for ²⁵Mg, which has spin 5/2 and Q = +199 mb (Stone, IAEA, INDC(NDS)-0833, 2021). A site's number counts its element's sites in the structure's order. None is given as a value, since a gradient at Mg didn't settle.", "The gradient at Mg1 didn't settle, since its Vzz of about −0.14 changes by 0.06 on a coarser mesh of k-points.", "At Mg2, Vzz = +0.46 along c and η = 0.79, so ²⁵Mg has C_Q = 2.20 MHz and its highest NQR line at 0.603 MHz.", "Vzz at other sites: Y1 +3.35, Y2 −1.34, Y3 +4.40, Ni −3.69.", "At another element's site that isn't called unsure, a coarser mesh of k-points may change the gradient by up to a quarter, or by 0.04 × 10²¹ V/m² where it is small."]}, "run_times": {"this_property": ["r²SCAN single point with electric field gradients, 2 runs (18 atoms): 14 s (224 k-points) and 20 s (450 k-points) on 16 vCPUs (AMD EPYC)."]}}